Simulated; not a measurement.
{"formula": "KGeNbO5", "space_group": "C2/c", "property": "spin–orbit splittings at the band edges", "method": {"name": "r²SCAN with spin–orbit coupling", "program": "dft", "known_error": "In our tests on 11 semiconductors with no atom heavier than tellurium, r²SCAN's split-off energies were typically 5% under the measured ones (in Carrier and Wei, arXiv:cond-mat/0403409), while its gaps are usually too narrow, and its spin splittings have had only one test against measurement (Sakano et al., arXiv:1205.3005)."}, "notes": ["The bands, and so the gap, were made self-consistent with spin–orbit coupling, with no atom moved.", "The crystal has an inversion, which with time reversal keeps every level twofold, so no band's spins are split.", "Coordinates of k are in the reciprocal axes of the conventional cell.", "The remaining notes are on the crystal's structure and ground state.", "In a wide-gap oxide of Ti, V, Nb, Ta, Mo or W, the gap in r²SCAN is typically 0 to 15% below the measured edge of absorption, by our tests."], "values": {"r²SCAN_gap_without_the_coupling_eV": 3.36, "r²SCAN_gap_with_the_coupling_eV": 3.36, "valence_top_at": "near k = (0.41, 0.01, −0.1)", "conduction_bottom_at": "Γ", "valence_spin_splitting_meV": 0, "valence_spin_splitting_coefficient_α_eV_Å": 0, "conduction_spin_splitting_meV": 0, "conduction_spin_splitting_coefficient_α_eV_Å": 0}, "structure": {"cell": {"a": 7.046, "b": 9.225, "c": 7.499, "beta": 115.39}, "sites": [["K", "4e", 0, 0.3294, 0.25], ["Ge", "4e", 0, 0.688, 0.25], ["Nb", "4a", 0, 0, 0], ["O", "4e", 0, 0.0542, 0.25], ["O", "8f", 0.0866, 0.2018, 0.608], ["O", "8f", 0.2035, 0.4282, 0.9019]], "relaxed_in": "r²SCAN", "starting_structure": "a calculated one from the Alexandria database"}, "ground_state": {"method": "r²SCAN", "program": "dft", "energy_above_hull_meV_per_atom": 20, "magnetic_order": "none"}, "notes_on_the_results": {"notes": ["Without the coupling, neither edge is a threefold level that lies clear of the other bands, so no split-off energy is given."]}, "run_times": {"this_property": ["r²SCAN+SOC single point with band energies (16 atoms, 45 k-points, with a search for the band edges over many further k-points): 26 s on 16 vCPUs (Intel Xeon)."]}}